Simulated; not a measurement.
{"formula": "KSmF4", "space_group": "Pnma", "property": "Bader charges", "method": {"name": "r²SCAN, with Bader's analysis of the density", "program": "our DFT code", "known_error": "In our tests on ten compounds of lanthanides with 4f in the core, our DFT code's charge on the lanthanide was 0.03 to 0.08 e higher than VASP's, and no other element's differed by more."}, "notes": ["A Bader charge is not an oxidation state: in a salt it's usually smaller, and in an alloy it also counts how the atoms share the space.", "Our own script averages the atoms' charges, and gives any maximum of the density on a bond between two like atoms of a non-metal or metalloid to those atoms.", "The remaining notes are on the crystal's structure and ground state.", "Sm is calculated as trivalent, with its 4f electrons held in the core, so their moment and levels are left out. Its PAW file is pslibrary's, regenerated with an added f projector that was set by agreement with VASP.", "Sm's empty 4f level may really lie below the conduction band, and narrow the gap.", "The gap in r²SCAN is usually too narrow, unless a real 4f level lies inside it."], "caution": "The crystal's structure or ground state is in some doubt; see the notes after the results.", "values": {"mean_charges_e": {"K": 0.89, "Sm": 2.39, "F": -0.82}, "mean_basin_volumes_Å3": {"K": 18.1, "Sm": 14.2, "F": 13.8}}, "structure": {"cell": {"a": 6.154, "b": 3.673, "c": 15.447}, "sites": [["K", "4c", 0.2226, 0.25, 0.2024], ["Sm", "4c", 0.2514, 0.25, 0.9401], ["F", "4c", 0.0045, 0.25, 0.058], ["F", "4c", 0.0913, 0.25, 0.8082], ["F", "4c", 0.1045, 0.25, 0.3669], ["F", "4c", 0.1357, 0.25, 0.5367]], "relaxed_in": "r²SCAN", "starting_structure": "a measured one from the Crystallography Open Database"}, "ground_state": {"method": "r²SCAN", "program": "our DFT code", "energy_above_hull_meV_per_atom": 0, "magnetic_order_without_4f_moments": "none"}, "notes_on_the_results": {"notes": ["The remaining notes are on the crystal's structure and ground state.", "Learned potentials relaxed some other structures of this formula and put them higher, and DFT didn't calculate them, so one may still be lower."]}, "run_times": {"this_property": ["Our DFT code, r²SCAN single point with Bader charges (24 atoms, 120 k-points): 13 s on 16 vCPUs (AMD EPYC)."]}}